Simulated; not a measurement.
{"formula": "MgCrO4", "space_group": "Cmcm", "property": "point defect", "of": {"defect": "N on O's site", "site": ["O", "8f", 0, 0.2467, 0.0438]}, "method": {"name": "r²SCAN supercell at one k-point, searched from several starting structures in PBEsol, corrected for its size, and set against HSE06's band edges", "program": "VASP 6.6.1, with our DFT code for the band edges and the permittivity, and pydefect 0.10.1 for the correction", "known_error": "Twenty-four acceptors' levels were 0.26 eV from measured ones on average, and mostly too deep; formation energies were 0.5 eV off for Schottky and Frenkel pairs, nearly all in halides, and a like calculation of neutral oxygen vacancies was 0.8 eV off."}, "notes": ["Only the nearest neighbours are listed, so longer bonds may be left out.", "The remaining notes are on the crystal's structure and ground state.", "In a chromate or an alkali metal's vanadate, the gap in r²SCAN can be too wide, as four were by 15 to 23% in our tests."], "caution": "Some of these results are doubtful; see the notes after them.", "structure": {"cell": {"a": 5.485, "b": 8.314, "c": 6.345}, "sites": [["Mg", "4a", 0, 0, 0], ["Cr", "4c", 0, 0.3587, 0.25], ["O", "8f", 0, 0.2467, 0.0438], ["O", "8g", 0.2479, 0.973, 0.25]], "relaxed_in": "r²SCAN", "starting_structure": "a calculated one from the Materials Project"}, "values": {"stable_charges": null, "transition_levels": null, "formation_energy_with_fermi_level_at_valence_band_top_eV": null, "formation_energy_with_fermi_level_in_mid_gap_eV": null}, "ground_state": {"method": "r²SCAN", "program": "our DFT code", "energy_above_hull_meV_per_atom": 0, "magnetic_order": "none"}, "notes_on_the_results": {"notes": ["Charges from +3 to −1 were calculated, in a supercell of 96 atoms whose images lie 11.0 Å apart. There, at one mean-value k-point, away from Γ, VASP relaxed 16 defect structures with PBEsol, and then, with r²SCAN, the best at each charge that the defect held. A relaxation stops, often at its first step in the second functional, once it is predicted to gain under 4 meV more in the first or 8 meV in the second, and that gain is counted. One that runs out of steps may have up to 50 meV left. The size correction (after Kumagai and Oba) uses a static permittivity of 5.9 to 9.6 by axis. Of two sites it is on the one that is lowest at a charge of −1, by 0.26 eV in PBEsol. Its other charges were started only there, and on another site its levels may differ.", "The band edges are HSE06's, by our DFT code, 3.8 eV apart. Aligned by the mean electrostatic potential, HSE06's valence-band top lies 0.67 eV below r²SCAN's, and its conduction-band bottom 0.46 eV above r²SCAN's, whose gap is 2.65 eV with the supercell's settings. Unless it is said below, a deep level stays put while those edges move, so its depth changes by that edge's shift.", "The defect's levels aren't settled, since at a charge of 0 a run didn't finish or didn't settle.", "The study goes on without counting those runs of the defect, so none of the numbers below is settled. As the Fermi level rises through the gap, the defect's charge goes from +2 to +1, then 0, then −1. (+2/+1) lies 1.00 eV above the valence-band top and 2.78 eV below the conduction-band bottom. (+1/0) isn't settled: it comes out 1.61 eV above the valence-band top and 2.17 eV below the conduction-band bottom, but would move towards the trapped hole's level by as much as that one is too deep. The crossing (+1/−1) doesn't depend on that, and lies 1.93 eV above the valence-band top. (0/−1) lies 2.25 eV above the valence-band top and 1.53 eV below the conduction-band bottom: its hole traps itself on and around one N (one with 1 Cr and 1 Mg neighbours). That comes from the closed shell's own orbital, counted from the band edge, which avoids the self-interaction that spreads such a carrier. This level moves with that edge, so HSE06's shift is no part of its depth. A missing state could only deepen the acceptor level.", "At a charge of −1, it has 1 Cr at 1.58 Å, where O had 1 Cr at 1.61 Å. At a charge of +1, it has 1 O at 1.36 Å and 1 Cr at 1.77 Å, where O had 1 Cr at 1.61 Å, and lies 0.7 Å off the site, and one O atom has moved 0.8 Å towards the defect's site. At a charge of +2, with one unpaired electron and 54% of the atoms' spin on one N, it has 1 O at 1.31 Å, where O had 1 Cr at 1.61 Å (of which 1 Cr is now 1.89 Å away), and lies 0.7 Å off the site, and one O atom has moved 0.8 Å towards the defect's site. At a charge of 0 the defect has the trapped hole. 42% of its orbital is on one N, with 31% on one O and 12% on one Cr nearby. The N's bond to Cr, of 1.58 Å, lengthens by 0.03 Å, and its bond to Mg, of 2.08 Å, lengthens by 0.04 Å. The angle between those two bonds opens from 133° to 142°.", "Formation energy, not settled: 4.70 eV with the Fermi level in mid-gap (2.09 eV at the valence-band top and 3.17 eV at the conduction-band bottom), with chemical potentials, counted from the elements at 0 K, of −1.03 eV for N and −0.98 eV for O, in equilibrium with N₂ gas at 1000 K and 1 bar, solid MgO from the Materials Project and solid MgCr₂O₄ from the Materials Project. By these energies the crystal can't form from O₂ at 1000 K and 1 bar (−1.10 eV for O), so the growth that needs the least of that gas is taken, whether or not it is the best.", "At a charge of 0 the defect can capture an electron from the conduction-band bottom, which frees 1.53 eV. Its luminescence isn't settled, since its levels aren't, so these numbers are only for information. The atoms then move, by 1.3 amu^½ Å in mass-weighted distance, and give 0.69 eV to phonons, so the emission peaks at 0.85 eV. Of that relaxation, 0.26 eV is the correction for the cell's size, mostly for the ions' polarisation beyond it. The motion and its forces are only those within the cell. By the forces that set off that motion, the phonons' mean energy is 74 meV, and so the Huang–Rhys factor is 9.2. That makes the band 0.53 eV wide at half its height in the cold, and 0.56 eV at 300 K. The two states' parabolas cross 0.26 eV up, which is the classical barrier to capture without light. Any error in HSE06's gap passes into these energies.", "At a charge of 0 at least one starting structure didn't settle, or rearranged the whole cell, and is left out."]}, "run_times": {"this_property": ["Our DFT code, r²SCAN single point (12 atoms, 60 k-points): 5 s on 4 vCPUs (AMD EPYC).", "Our DFT code, HSE06 single point with band energies (12 atoms, 84 k-points, bands at 1 k-point): 33 s on 16 vCPUs (AMD EPYC).", "Our DFT code, r²SCAN single point with band energies (12 atoms, 180 k-points, bands at 4 k-points): 7 s on 4 vCPUs (AMD EPYC).", "Our DFT code, r²SCAN DFPT Γ-point phonons, permittivity and Born charges with their ground state (12 atoms, 128 k-points, further k-points of its own for the field's response): 27 s on 16 vCPUs (AMD EPYC).", "pydefect, finite-size charge corrections, 24 runs: 2 to 3 s each on 4 vCPUs, summing to 52 s.", "Its runs, timed or not, include those on the perfect crystal, and any on an element, but not those behind its hull of competing phases."]}}